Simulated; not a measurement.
{"material": "amorphous SiO₂/largely crystalline HfO₂ with an oxide layer of 75% Ge and 25% Ce", "family": "dipole layers between amorphous silica and largely crystalline hafnia", "design": {"dopant": "Ge", "codopant": "Ce", "share": 25}, "added_cations_1e14_per_cm2": {"Ce": 1.81, "Ge": 5.44}, "method": "Learned potentials made this structure. NEP89 quenched the two films, and PET-MAD relaxed them, and then, with every mass set to 25 u, melted the middle of the stack at 5000 K, held it at 3200 K for 4.5 ps, cooled it to 1400 K in 9 ps and then to 100 K, and relaxed it. r²SCAN at 500 eV (PAW, Γ point, dipole correction) then relaxed it for up to 12 steps, towards 0.12 eV/Å. Atoms tagged 0 stayed where the potentials put them, and those tagged 2 moved as one body. The undoped stacks' and crystalline oxides' values were calculated beforehand in the DFT code, with the same PAW files. A threshold shift is the vacuum step of a blank, which is the same stack with a layer of HfO₂, less this stack's.", "check_against_measurements": "This method missed its check: for six elements, differences between mean shifts were 0.32 V off, where 0.25 was allowed and predicting no change gives 0.44. That supports a large change's direction, and not its size. The other quantities are unchecked. No measured shift was compared for Ce. No measured shift was compared for Ge.", "limits": "There is no silicon channel, gate metal or fixed charge, and the layer was put at the interface by hand. The potentials have no explicit long-range electrostatics. PET-MAD's energies favour large dipoles more than r²SCAN's do, so it probably exaggerates differences between layers. The slab's free faces can set its gap. The melt's height is fixed by an assumed volume for each oxide, which the added thickness mostly repeats.", "note": "This is one small glass. Its step scatters from glass to glass by 0.6 to 1.2 V, depending on the layer, so only the mean of many is a prediction. A state's shares are as the DFT code divides it among the atoms, and another division would give other shares.", "zero_of_the_shifts": "The blank only adds HfO₂ to HfO₂, which should shift nothing, yet its vacuum step lies 0.26 ± 0.05 V from that of the stack with no layer, for an unknown cause. So the zero of these shifts is unsure by about that much, and those from the blank were mostly more negative than the measured ones.", "threshold_shift_of_all_cells_V": {"mean": -0.281, "standard_error": 0.07, "cells": 121, "mean_from_the_stack_with_no_layer": -0.006}, "r2SCAN": {"vacuum_step_hafnia_less_silica_eV": -0.17, "slab_gap_eV": 0.601, "highest_filled_state_shares": {"O": 0.95, "Si": 0.0, "Hf": 0.05, "Ge": 0.0, "Ce": 0.0}, "lowest_empty_state_shares": {"O": 0.04, "Si": 0.0, "Hf": 0.0, "Ge": 0.0, "Ce": 0.95}, "threshold_shift_V": -1.389, "largest_force_left_eV_per_angstrom": 0.094, "dopants": {"Ce": {"effective_coordination_number": 4.31, "oxygen_bond_angstrom": 2.187, "share_of_its_oxygens_on_Si": 0.22, "share_of_its_oxygens_on_Hf": 0.56}, "Ge": {"effective_coordination_number": 4.19, "oxygen_bond_angstrom": 1.775, "share_of_its_oxygens_on_Si": 0.12, "share_of_its_oxygens_on_Hf": 0.8}}, "Si_O_Si_bridges": 44, "oxygens_on_one_Si": 8, "O_O_bonds": 0}, "structure_from_the_learned_potentials": {"cell_angstrom": [10.5, 10.5, 29.0], "elements": "O O Si O O O O Si Si O O Si O O O Si O O Si Si Si O O Si O O O Si O O Si Si O O O O O Si Si O O O Si Si O O Si O O Si O O O O O O O O O Si O Si Si O O O O Si Si O O Si O Hf O Hf O Hf Hf O O Hf Hf O O O O Hf O O O O O O O Hf O Hf O Hf O Hf O O Hf O O Hf O O O Hf O Hf O O O O O Hf O O O Hf O O O O Hf Hf O Hf Hf Hf O O O Hf O O O O O Hf O Ge O Ge Ge O O O O O O Ge Ce O O O Ge Ge O O O O O Ce", "tags": "011101000101001110010010000011001100010010101110111010100001101011110111112211121121222211222112111112122111222222221111121112121221121222211222111111111111111111111111", "positions_angstrom": [[2.293, 9.936, 7.118], [7.914, 0.605, 9.942], [5.176, 6.84, 12.219], [2.664, 6.198, 10.095], [10.026, 10.475, 7.324], [5.042, 5.433, 13.102], [7.614, 9.796, 6.015], [3.198, 8.731, 6.524], [0.568, 2.601, 8.592], [3.112, 1.055, 11.333], [9.346, 1.275, 5.227], [4.08, 10.218, 11.276], [1.461, 1.271, 8.599], [9.196, 4.045, 5.358], [3.178, 2.997, 13.28], [6.415, 6.019, 9.73], [7.843, 10.192, 13.089], [6.15, 9.936, 8.171], [1.002, 10.329, 8.018], [6.428, 3.512, 11.439], [3.392, 6.002, 7.4], [3.493, 7.612, 7.677], [6.314, 7.656, 12.938], [0.441, 7.893, 5.724], [5.853, 1.203, 6.209], [0.282, 7.858, 7.366], [1.754, 5.787, 7.467], [6.083, 5.442, 6.666], [7.953, 6.282, 10.131], [5.453, 0.069, 10.537], [0.398, 6.431, 8.176], [9.341, 2.633, 6.148], [5.889, 4.655, 10.428], [3.257, 3.736, 10.841], [2.081, 8.043, 5.452], [0.166, 2.857, 7.05], [4.703, 9.292, 6.042], [2.771, 4.608, 9.618], [6.062, 10.117, 6.554], [10.09, 9.16, 5.143], [0.71, 8.074, 14.245], [6.029, 2.026, 8.67], [2.776, 7.549, 10.98], [9.2, 10.286, 5.918], [0.811, 9.514, 9.42], [1.392, 3.889, 9.156], [0.296, 9.121, 10.876], [9.614, 5.577, 7.58], [9.291, 1.764, 12.09], [3.651, 2.525, 11.833], [9.855, 2.343, 9.571], [6.267, 6.156, 8.109], [3.585, 7.208, 12.363], [4.55, 5.86, 6.199], [3.416, 8.958, 10.446], [10.116, 6.56, 5.212], [7.469, 5.895, 5.893], [5.995, 3.833, 6.67], [8.076, 2.392, 7.127], [6.395, 0.546, 9.341], [4.268, 9.845, 12.845], [9.087, 5.544, 6.004], [8.723, 1.876, 10.577], [3.85, 4.76, 8.37], [9.322, 8.467, 10.784], [3.616, 9.154, 15.406], [5.455, 7.015, 10.61], [9.309, 6.837, 10.777], [6.465, 2.39, 7.152], [7.713, 3.093, 10.615], [0.055, 6.469, 9.744], [6.087, 4.554, 14.119], [6.488, 4.492, 20.193], [8.3, 0.543, 19.68], [4.712, 0.531, 21.848], [8.204, 1.792, 23.427], [5.267, 2.428, 11.676], [1.124, 5.77, 19.773], [3.652, 2.574, 15.998], [6.45, 2.944, 23.856], [3.903, 7.266, 18.494], [4.817, 8.973, 19.68], [9.95, 4.378, 22.324], [9.881, 5.708, 15.117], [4.711, 5.78, 21.842], [9.957, 0.502, 23.801], [1.2, 0.536, 21.843], [4.706, 7.04, 23.424], [4.067, 3.62, 17.754], [6.934, 3.826, 12.951], [9.959, 8.193, 23.854], [8.207, 8.508, 22.04], [4.708, 8.507, 22.035], [8.329, 8.166, 15.0], [2.214, 1.142, 15.128], [4.704, 1.793, 23.427], [10.151, 0.213, 14.665], [5.062, 5.752, 19.455], [2.044, 3.994, 15.568], [4.263, 7.683, 16.565], [0.842, 7.528, 19.056], [1.201, 1.793, 23.426], [2.465, 2.192, 20.023], [1.201, 3.26, 22.034], [1.203, 7.044, 23.42], [2.925, 9.729, 20.14], [9.988, 4.721, 20.187], [7.894, 6.511, 16.347], [6.46, 0.502, 23.798], [4.704, 3.254, 22.032], [2.953, 5.751, 23.786], [9.956, 9.63, 22.327], [8.199, 5.786, 21.843], [2.952, 4.374, 22.322], [8.201, 3.259, 22.036], [1.195, 5.784, 21.84], [6.516, 9.915, 20.242], [3.028, 4.835, 20.014], [8.653, 7.244, 19.679], [0.149, 4.393, 16.476], [6.106, 7.661, 15.966], [2.954, 8.19, 23.852], [10.029, 1.58, 19.522], [3.013, 4.96, 14.086], [9.548, 7.742, 17.137], [6.454, 5.751, 23.8], [10.09, 9.633, 20.167], [6.454, 8.192, 23.857], [9.209, 9.518, 16.196], [6.459, 9.626, 22.33], [8.212, 0.535, 21.845], [1.266, 0.629, 19.719], [8.162, 5.409, 19.464], [6.452, 4.377, 22.326], [9.07, 5.088, 17.575], [9.951, 2.944, 23.854], [2.954, 0.501, 23.794], [8.205, 7.04, 23.428], [2.953, 2.942, 23.852], [0.488, 10.312, 17.166], [8.604, 9.678, 18.218], [1.206, 8.51, 22.03], [9.95, 5.752, 23.796], [2.957, 9.626, 22.327], [7.381, 10.44, 16.023], [9.734, 8.32, 18.889], [1.399, 5.537, 13.19], [0.062, 6.526, 13.702], [0.916, 1.279, 16.327], [3.454, 6.342, 15.432], [9.476, 6.354, 12.31], [7.134, 5.265, 15.047], [7.034, 1.433, 18.397], [5.074, 1.252, 16.142], [1.32, 8.01, 11.505], [6.182, 0.48, 17.234], [6.386, 9.247, 14.285], [2.138, 1.911, 17.541], [5.194, 9.611, 17.802], [4.908, 3.85, 14.986], [9.439, 0.331, 13.061], [2.67, 3.359, 18.765], [5.849, 7.336, 20.121], [1.327, 4.474, 18.177], [10.189, 2.52, 16.22], [0.323, 10.194, 12.099], [6.661, 5.933, 17.998], [2.207, 9.613, 13.996]]}, "structure_after_r2SCAN": {"cell_angstrom": [10.5, 10.5, 29.0], "elements": "O O Si O O O O Si Si O O Si O O O Si O O Si Si Si O O Si O O O Si O O Si Si O O O O O Si Si O O O Si Si O O Si O O Si O O O O O O O O O Si O Si Si O O O O Si Si O O Si O Hf O Hf O Hf Hf O O Hf Hf O O O O Hf O O O O O O O Hf O Hf O Hf O Hf O O Hf O O Hf O O O Hf O Hf O O O O O Hf O O O Hf O O O O Hf Hf O Hf Hf Hf O O O Hf O O O O O Hf O Ge O Ge Ge O O O O O O Ge Ce O O O Ge Ge O O O O O Ce", "tags": "011101000101001110010010000011001100010010101110111010100001101011110111112211121121222211222112111112122111222222221111121112121221121222211222111111111111111111111111", "positions_angstrom": [[2.293, 9.936, 7.118], [7.905, 0.623, 9.949], [5.219, 6.886, 12.184], [2.671, 6.206, 10.089], [10.026, 10.475, 7.324], [5.131, 5.481, 13.064], [7.614, 9.796, 6.015], [3.198, 8.731, 6.524], [0.568, 2.601, 8.592], [3.138, 1.075, 11.345], [9.346, 1.275, 5.227], [4.084, 10.222, 11.29], [1.461, 1.271, 8.599], [9.196, 4.045, 5.358], [3.291, 3.028, 13.288], [6.424, 6.04, 9.723], [7.885, 10.218, 13.016], [6.15, 9.936, 8.171], [1.002, 10.329, 8.018], [6.452, 3.534, 11.404], [3.392, 6.002, 7.4], [3.493, 7.612, 7.677], [6.356, 7.718, 12.876], [0.441, 7.893, 5.724], [5.853, 1.203, 6.209], [0.282, 7.858, 7.366], [1.754, 5.787, 7.467], [6.083, 5.442, 6.666], [7.962, 6.285, 10.127], [5.451, 0.055, 10.535], [0.398, 6.431, 8.176], [9.341, 2.633, 6.148], [5.883, 4.686, 10.422], [3.263, 3.752, 10.85], [2.081, 8.043, 5.452], [0.166, 2.857, 7.05], [4.703, 9.292, 6.042], [2.772, 4.612, 9.622], [6.062, 10.117, 6.554], [10.09, 9.16, 5.143], [0.71, 8.105, 14.192], [6.029, 2.026, 8.67], [2.785, 7.552, 10.986], [9.2, 10.286, 5.918], [0.84, 9.478, 9.392], [1.398, 3.885, 9.156], [0.312, 9.114, 10.849], [9.614, 5.577, 7.58], [9.288, 1.825, 12.068], [3.696, 2.543, 11.827], [9.85, 2.334, 9.548], [6.267, 6.156, 8.109], [3.62, 7.202, 12.347], [4.55, 5.86, 6.199], [3.408, 8.97, 10.462], [10.116, 6.56, 5.212], [7.469, 5.895, 5.893], [5.995, 3.833, 6.67], [8.076, 2.392, 7.127], [6.389, 0.547, 9.344], [4.257, 9.836, 12.855], [9.087, 5.544, 6.004], [8.714, 1.907, 10.557], [3.85, 4.76, 8.37], [9.337, 8.467, 10.762], [3.557, 9.21, 15.453], [5.468, 7.058, 10.57], [9.319, 6.839, 10.769], [6.465, 2.39, 7.152], [7.725, 3.141, 10.548], [0.064, 6.461, 9.742], [6.176, 4.602, 14.076], [6.63, 4.505, 20.134], [8.444, 0.563, 19.622], [4.867, 0.538, 21.792], [8.359, 1.8, 23.371], [5.306, 2.433, 11.621], [1.273, 5.782, 19.721], [3.762, 2.614, 15.927], [6.605, 2.951, 23.8], [4.012, 7.261, 18.461], [4.984, 8.981, 19.644], [10.105, 4.386, 22.268], [9.984, 5.709, 15.079], [4.867, 5.788, 21.786], [10.112, 0.509, 23.745], [1.356, 0.543, 21.787], [4.861, 7.047, 23.368], [4.18, 3.644, 17.674], [6.978, 3.825, 12.909], [10.115, 8.201, 23.798], [8.363, 8.516, 21.985], [4.864, 8.515, 21.979], [8.37, 8.204, 14.939], [2.284, 1.198, 15.039], [4.86, 1.8, 23.371], [10.226, 0.229, 14.558], [5.19, 5.744, 19.416], [2.138, 4.052, 15.515], [4.308, 7.738, 16.551], [0.939, 7.511, 18.973], [1.357, 1.801, 23.37], [2.623, 2.192, 19.951], [1.356, 3.267, 21.978], [1.358, 7.051, 23.365], [3.07, 9.737, 20.082], [10.13, 4.77, 20.124], [7.966, 6.53, 16.329], [6.616, 0.51, 23.742], [4.859, 3.262, 21.976], [3.109, 5.758, 23.73], [10.112, 9.638, 22.271], [8.355, 5.793, 21.788], [3.108, 4.381, 22.266], [8.357, 3.266, 21.98], [1.351, 5.791, 21.785], [6.672, 9.924, 20.172], [3.175, 4.822, 19.951], [8.725, 7.296, 19.572], [0.246, 4.401, 16.444], [6.14, 7.688, 15.908], [3.109, 8.198, 23.796], [10.19, 1.569, 19.443], [3.088, 5.021, 14.046], [9.638, 7.759, 17.049], [6.61, 5.758, 23.744], [10.222, 9.628, 20.106], [6.609, 8.2, 23.801], [9.317, 9.539, 16.118], [6.615, 9.633, 22.274], [8.367, 0.543, 21.789], [1.428, 0.625, 19.716], [8.296, 5.441, 19.425], [6.608, 4.385, 22.27], [9.172, 5.108, 17.523], [10.107, 2.952, 23.798], [3.109, 0.509, 23.738], [8.361, 7.048, 23.372], [3.108, 2.95, 23.796], [0.654, 10.258, 16.982], [8.766, 9.734, 18.129], [1.362, 8.518, 21.974], [10.106, 5.759, 23.74], [3.112, 9.634, 22.271], [7.49, 10.487, 15.959], [9.853, 8.338, 18.805], [1.483, 5.596, 13.127], [0.114, 6.525, 13.657], [1.044, 1.312, 16.309], [3.519, 6.426, 15.365], [9.501, 6.348, 12.293], [7.247, 5.324, 14.966], [7.151, 1.45, 18.35], [5.169, 1.273, 16.089], [1.325, 8.008, 11.502], [6.292, 0.515, 17.182], [6.467, 9.275, 14.266], [2.281, 1.919, 17.472], [5.316, 9.63, 17.742], [5.007, 3.92, 14.958], [9.473, 0.368, 12.993], [2.8, 3.375, 18.707], [5.991, 7.333, 20.055], [1.444, 4.474, 18.125], [10.299, 2.524, 16.194], [0.342, 10.242, 12.008], [6.768, 5.94, 17.934], [2.192, 9.666, 14.032]]}, "run_times": ["melt and quench of 2 cells with the learned potential PET-MAD, 64 runs (168 atoms): 2,099 to 6,248 s each on 4 vCPUs (AMD EPYC, Intel Xeon).", "r²SCAN relaxation, 127 runs (168 atoms): 336 to 10,335 s each on 16 vCPUs (AMD EPYC, Intel Xeon).", "HSE06 single point, 4 runs (168 atoms): 605 to 1,280 s each on 16 vCPUs (AMD EPYC, Intel Xeon)."]}